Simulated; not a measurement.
{"fragment": "CCHCHCHC", "formula": "C5H3", "face": "NiSi(010)", "about": "Part of a network of reactions for the thermal atomic layer deposition of NiSi on itself. The slab was cut from the crystal at rev-vdW-DF2's lattice (a = 5.156, b = 3.364, c = 5.600 Å), and is 6.7 Å thick, with its lowest 40% of atoms held and Ni and Si outermost. In rev-vdW-DF2 its surface energy is 16% above that of the lowest face that was tried, (111), at chemical potentials midway between those of the film's equilibria with its two neighbouring solids. In rev-vdW-DF2's tests of this slab with Cl, CO and an adatom, a finer k-mesh than the energies' moved an energy of adsorption by up to 0.01 eV (0.9%), a wider cell (where the site was the same) by 0.05 eV (3.9%), and more held layers by 0.03 eV (2.3%), where the percentages are of those energies' mean size. Large adsorbates in the wide cell also shift the top atoms sideways, by up to 0.5 Å, which those tests don't cover. ", "method": "Plane-wave PAW DFT. rev-vdW-DF2 made the structures and vibrations, from starts that learned potentials proposed, and r²SCAN+rVV10, optB88-vdW and RPBE are single points on those structures. optB88-vdW is close kin to rev-vdW-DF2, so their agreement shows little, and RPBE has no dispersion, so it binds large fragments too weakly. A star marks what is adsorbed. Each fragment is alone in its cell on a clean face, where a film that grows is crowded and rough. Energies are electronic, with no zero-point energy unless they say so. The slab is Ni40Si40, with its lowest 32 atoms held, in a cell of 1.16 nm² by 25 Å, with a dipole correction. Its k-mesh is 2×2 shifted for structures and 3×3 shifted for energies, which are extrapolated from a Gaussian smearing of 0.2 eV. Each energy had a search for lower electronic states. rev-vdW-DF2's also tested for a magnet, and the other methods have spin only where it found one. Free molecules and solids were relaxed in rev-vdW-DF2 too, in cells and meshes of their own, and each method has one cutoff for them and the slab. Atoms count as bonded within 1.22 times the sum of their covalent radii plus 0.1 Å, and hollows of different stacking aren't told apart. Wavenumbers are with the slab held still, so by the reduced mass the stretch of a bond to one of its atoms is too low, by up to about half where that atom is much the lighter.", "search": "The learned potential PET-MAD relaxed 112 starts, which were made by docking it at random sites. It then tried 96 changes to the lowest. Another learned potential relaxed 144 more starts. DFT relaxed 5 of the proposed structures.", "known_errors": ["Against 9 binding energies of H, O and small molecules on Ru, Rh and Ir, derived from measurements, the mean absolute error was 0.33 eV (29% of the mean size) in rev-vdW-DF2, 0.49 (43%) in r²SCAN+rVV10, 0.33 (29%) in optB88-vdW and 0.29 (25%) in RPBE. In rev-vdW-DF2, all of them were too strong. RPBE's error is mostly that of NH₃ and two alkanes, which it binds too weakly or not at all. In rev-vdW-DF2, 7 differences between them of over 0.2 eV (0.61 on average) were 25% off, and 100% had the right sign. So rev-vdW-DF2 missed our pass mark (0.2 eV and 25%, with differences under 50% off and 85% right in sign). Trends between faces are barely tested. No measured case had a halogen, a precursor or a large ligand, or was on Mo or a compound.", "A random 75 early fragments were searched again, about three times as hard and from another seed. In rev-vdW-DF2 that found a state over 0.1 eV lower (3% of a mean formation energy) in 6 of them, by at most 0.8 eV. The larger ones among them had had about 50 to 65 starts on PET-MAD, where later ones have 112."], "first_starts_that_became_something_else_on_PET-MAD": {"cyclo[CCCHCHCH]*": 5, "cyclo[CCH(CHC)CH]*": 3, "CHCCHCHC*": 2, "[C][CH]1[C]2[CH][CH]21*": 1}, "formation_energy_eV": {"reaction": "5 CH4(g) → CCHCHCHC* + 8.5 H2(g)", "rev-vdW-DF2": 5.87, "r²SCAN+rVV10": 6.48, "optB88-vdW": 5.85, "RPBE": 7.47, "range": "1.62 eV, 25% of their mean size (0.63 eV without RPBE)", "signs": "agree"}, "in_rev-vdW-DF2": {"bonded": "C to 2 Ni and 1 Si; C to 1 Ni (×3); C to 2 Si", "bonds_to_the_slab_Å": {"C1–Si(s)": [1.9], "C1–Ni(s)": [1.97, 2.09], "C2–Ni(s)": [2.15], "C4–Ni(s)": [2.21], "C6–Ni(s)": [2.06], "C8–Si(s)": [1.87, 1.89]}, "own_bonds_Å": {"C1–C2": 1.43, "C2–H3": 1.1, "C2–C4": 1.44, "C4–H5": 1.09, "C4–C6": 1.42, "C6–H7": 1.1, "C6–C8": 1.43}, "bader_charge_e": -2.6, "bader_charges_e": {"C1": -0.99, "C2": -0.09, "H3": 0.04, "C4": -0.09, "H5": 0.04, "C6": -0.09, "H7": 0.04, "C8": -1.46}, "work_function_eV": {"clean": 5.01, "with_it": 4.58}, "d_band_centre_of_the_bonded_atoms_when_clean_eV": -1.77, "largest_move_of_a_slab_atom_Å": 1.0, "wavenumbers_cm-1": "180 230 288 311 353 413 454 530 604 687 773 847 866 903 930 1089 1190 1215 1330 1393 1422 2994 3026 3067", "poses_and_their_eV_above_it_on_the_structures_mesh": [["C to 2 Ni and 1 Si; C to 1 Ni (×3); C to 2 Si", 0.0], ["C to 1 Ni and 2 Si (×2)", 0.06], ["C to 2 Ni and 2 Si; C to 1 Si; C to 1 Ni; C to 1 Ni and 2 Si", 0.23], ["C to 2 Ni and 1 Si; C to 2 Si", 0.25]], "structure_Å": "C1 0.00 0.00 0.92; C2 0.83 0.79 1.79; H3 1.64 0.29 2.33; C4 0.66 2.18 2.15; H5 1.36 2.56 2.90; C6 -0.37 3.06 1.74; H7 -0.40 4.04 2.22; C8 -1.39 2.70 0.80; Si(s) -1.53 0.91 0.27; Ni(s) 0.67 -1.81 0.13; Ni(s) 1.53 0.47 -0.22; Ni(s) 0.92 3.06 0.13; Si(s) -2.69 3.84 0.04"}, "notes_on_the_results": {"doubts": ["It moves an atom of the slab by 1.0 Å, so it doesn't simply lie on the face as that was cut."]}, "run_times": ["a search for a fragment's poses with the learned potential PET-MAD (88 atoms): 735 s on 16 vCPUs (AMD EPYC).", "relaxations with a learned potential, and not DFT (88 atoms): 26 s on one shared H100.", "rev-vdW-DF2 relaxation of a slab, 6 runs (80 to 88 atoms): 40 to 181 s each on 16 vCPUs (AMD EPYC, Intel Xeon).", "rev-vdW-DF2 single point on a slab, with a search for lower electronic states, 4 runs (80 to 88 atoms): 38 to 857 s each on 16 vCPUs (Intel Xeon).", "r²SCAN+rVV10 single point on a slab, with a search for lower electronic states, 2 runs (80 to 88 atoms): 229 to 477 s each on 16 vCPUs (Intel Xeon).", "optB88-vdW single point on a slab, with a search for lower electronic states, 2 runs (80 to 88 atoms): 35 to 84 s each on 16 vCPUs (AMD EPYC, Intel Xeon).", "RPBE single point on a slab, with a search for lower electronic states, 2 runs (80 to 88 atoms): 28 to 71 s each on 16 vCPUs (AMD EPYC).", "rev-vdW-DF2 force constants of an adsorbate by finite differences in the DFT code, 2 runs (88 atoms): 650 to 698 s each on 16 vCPUs (Intel Xeon)."]}